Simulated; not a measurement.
{"formula": "BaAgInF6", "space_group": "P312", "property": "Seebeck coefficient against doping and temperature", "of": {"carriers": "holes"}, "method": {"name": "Boltzmann equation at a constant relaxation time, on HSE06's bands with spin–orbit coupling, as our own script fitted them to its levels and r²SCAN's", "program": "The DFT code and BoltzTraP2 26.3.1", "known_error": "In our only tests with gaps over 1 eV in r²SCAN, on three oxides and TiCoSb, whose gaps reach 2.2 eV, it fell short of all 14 measured coefficients, typically by a third."}, "notes": ["BoltzTraP2 interpolated the bands from 59 k-points that symmetry leaves distinct, and misses further points near the edges by about 1 meV.", "Each mass is that of one parabolic band with as many holes and the same conductivity or Seebeck coefficient.", "The values without an axis are for grains of all orientations side by side.", "While one sign of carrier conducts, the coefficient depends on how the relaxation time changes with energy, and not on its length. The second set of values has scattering in proportion to the density of states, which in doped crystals missed measurements by more, nearly always falling short, and sometimes had the wrong sign.", "Doping only moves the Fermi level in the static crystal's bands, which is crude at 10²¹ per cm³. Phonon drag and polarons are left out, and whether the crystal can be so doped or so heated isn't calculated.", "The remaining notes are on the crystal's structure and ground state.", "r²SCAN puts Cu's and Ag's filled d levels too high, so such a compound's gap is typically 1 to 2 eV too narrow, and can close."], "caution": "Some of these results are doubtful; see the notes after them.", "structure": {"cell": {"a": 5.957, "c": 5.416}, "sites": [["Ag", "1a", 0, 0, 0], ["Ba", "1d", "1/3", "2/3", 0.5], ["In", "1e", "2/3", "1/3", 0], ["F", "6l", 0.3793, 0.0431, 0.7828]], "relaxed_in": "r²SCAN", "starting_structure": "a calculated one from the Alexandria database"}, "values": {"net_doping_per_cm3": [1e+18, 1e+19, 1e+20, 1e+21], "seebeck_coefficient_microvolt_per_K": {"300 K": [832, 634, 436, 237], "600 K": [864, 666, 467, 267], "900 K": [870, 672, 473, 272]}, "seebeck_coefficient_with_scattering_by_density_of_states_microvolt_per_K": {"300 K": [804, 606, 408, 213], "600 K": [858, 659, 461, 261], "900 K": [870, 671, 473, 272]}, "seebeck_coefficient_by_axis_microvolt_per_K": {"a": {"300 K": [840, 641, 443, 244], "600 K": [869, 670, 472, 271], "900 K": [873, 675, 476, 275]}, "c": {"300 K": [811, 613, 414, 215], "600 K": [849, 650, 452, 251], "900 K": [859, 661, 462, 261]}}, "conductivity_over_relaxation_time_1e18_per_ohm_m_s": {"300 K": [0.00033, 0.0033, 0.033, 0.31], "600 K": [0.00018, 0.0018, 0.018, 0.17], "900 K": [0.00013, 0.0013, 0.013, 0.12]}, "conductivity_over_relaxation_time_by_axis_1e18_per_ohm_m_s": {"a": {"300 K": [0.00037, 0.0037, 0.037, 0.35], "600 K": [0.00021, 0.0021, 0.021, 0.2], "900 K": [0.00015, 0.0015, 0.015, 0.14]}, "c": {"300 K": [0.00025, 0.0025, 0.025, 0.22], "600 K": [0.00012, 0.0012, 0.012, 0.11], "900 K": [7.7e-05, 0.00077, 0.0077, 0.073]}}, "fermi_level_below_the_valence_band_top_eV": {"300 K": [-0.21, -0.15, -0.09, -0.03], "600 K": [-0.47, -0.35, -0.23, -0.11], "900 K": [-0.72, -0.55, -0.37, -0.18]}, "conductivity_mass_in_electron_masses": {"300 K": [85, 85, 85, 92], "600 K": [160, 160, 160, 160], "900 K": [220, 220, 220, 230]}, "seebeck_mass_in_electron_masses": {"300 K": [14, 14, 14, 13], "600 K": [8.8, 8.8, 8.8, 8.4], "900 K": [6.2, 6.2, 6.1, 5.8]}, "highest_power_factor_over_relaxation_time_1e10_W_per_m_K2_s": {"300 K": 1.7, "600 K": 1.2, "900 K": 0.9}, "doping_at_that_power_factor_per_cm3": {"300 K": 1e+21, "600 K": 1e+21, "900 K": 1e+21}, "seebeck_coefficient_at_that_power_factor_microvolt_per_K": {"300 K": 237, "600 K": 267, "900 K": 272}, "gap_of_these_bands_eV": 4.32}, "ground_state": {"method": "r²SCAN", "program": "dft", "energy_above_hull_meV_per_atom": 64, "magnetic_order": "none"}, "notes_on_the_results": {"notes": ["The holes are so heavy that they may hop rather than move in bands, which the calculation assumes.", "The bands are r²SCAN's, corrected by a fit to HSE06's own levels at 50 k-points. Near the edges the fit misses a point that is left out of it by about 1 meV, on average.", "The bands have a gap of 4.32 eV, against a gap of 2.81 eV in r²SCAN with spin–orbit coupling.", "Within 0.3 eV of their top, the valence bands have maxima at a point near k = (0.67, −0.33, 0.15) (2 valleys, in one spin–orbit branch), at A (one valley, 0.01 eV lower) and at A (one valley, 0.06 eV lower). Here k is in the reciprocal axes of the conventional cell. Valleys with a barrier of under 15 meV between them count as one. Where the coupling parts the spins, a valley that is named for a point may lie beside it.", "The highest power factor is sought among the dopings of 10¹⁷ to 10²¹ per cm³ that give the coefficient the carriers' own sign, and leave the Fermi level within 0.5 eV of the gap. At 300, 600 and 900 K it is still rising at one of those limits."]}, "run_times": {"this_property": ["r²SCAN+SOC single point with band energies, 2 runs (9 atoms, 80 k-points): 16 s (bands at 55 k-points) and 17 s (bands at 44 k-points) on 16 vCPUs (AMD EPYC).", "r²SCAN+SOC single point with band energies (9 atoms, 80 k-points, bands at 7 k-points): 21 s on 4 vCPUs (AMD EPYC).", "Gaussian-process model of a hybrid's correction to the bands, 3 runs: 1 to 2 s each on 4 vCPUs (Intel Xeon), summing to 4 s.", "HSE06+SOC single point with band energies, 2 runs (9 atoms, 3×3×3 k-mesh, light settings): 2.2 min (bands at 19 k-points) and 3.3 min (bands at 24 k-points) on 16 vCPUs (AMD EPYC).", "BoltzTraP2, band interpolation and Boltzmann transport (9 atoms, 12 bands, 59 irreducible k-points): 5 s on 4 vCPUs (AMD EPYC).", "BoltzTraP2, band interpolation and search for valleys (9 atoms, 12 bands, 59 irreducible k-points): 2 s on 4 vCPUs (AMD EPYC).", "Together these used 99 vCPU-minutes."]}}